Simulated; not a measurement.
{"formula": "Pd2Te", "space_group": "Pnma", "property": "optical response and colour of a metal", "method": {"name": "r²SCAN", "program": "dft", "known_error": "In our tests on 21 metals, its reflectance near 633 nm missed the measured one by 4 percentage points in the median, but by 19 to 28 in copper, TiN and AuAl₂, and in an earlier test by 38 in VN."}, "notes": ["The spectrum is that of independent particles, without local fields or spin–orbit coupling. The free electrons' damping isn't calculated, but taken as 0.1 eV. The transitions between bands are smeared by 0.1 eV, and their lifetimes, which would smooth peaks and dips, are left out.", "A reflectance is a flat surface's at normal incidence, and the colour is that of its mirror reflection in daylight. They and ε are means over polarisations. The film is free-standing and has that mean ε, and the sunlight is AM1.5G. The sphere is far smaller than the wavelength, and a value for a range is a mean over photon energy.", "The lowest plasmon is taken as the first energy at which ε₁ rises through zero with an ε₂ under 2, or under 5 if that zero is sharp. The strongest peak of energy loss can lie far higher. Over 8 eV ε₁ often grazes zero, so the plasmon can be many eV wide, and another zero could have counted. Its energy hasn't been tested against measurement."], "structure": {"cell": {"a": 8.871, "b": 3.899, "c": 6.607}, "sites": [["Pd", "4c", 0.0752, 0.25, 0.1581], ["Pd", "4c", 0.3798, 0.25, 0.9908], ["Te", "4c", 0.1372, 0.25, 0.7632]], "relaxed_in": "r²SCAN", "starting_structure": "a calculated one from the Alexandria database"}, "values": {"unscreened_plasma_energy_of_free_electrons_eV": 3.79, "least_unscreened_plasma_energy_over_polarisations_eV": 3.16, "polarisation_of_plasmon_and_onset": "along b", "lowest_plasmon_eV": 15.19, "interband_onset_eV": null, "reflectance_percent": {"450 nm": 44, "550 nm": 47, "633 nm": 55, "650 nm": 56}, "permittivity_at_633_nm": {"ε1": -4.6, "ε2": 13}, "interband_ε2": {"0.5 eV": 73, "0.75 eV": 47, "1 eV": 35, "1.25 eV": 27, "1.5 eV": 20, "2 eV": 12, "3 eV": 9.4, "5 eV": 5.4}, "plasmonic_quality_−ε1/ε2_at_633_nm": 0.36, "colour_CIELAB": {"L*": 75, "a*": 2, "b*": 5, "C*": 5}, "sunlight_absorbed_by_an_opaque_piece_percent": 41, "daylight_through_a_10_nm_film_percent": 35, "width_of_hyperbolic_range_eV": 0.0, "absorption_of_a_small_sphere_in_water_um2_per_um3": {"400 to 700 nm": 22, "700 to 1350 nm": 5.8}, "mean_interband_ε2_from_800_to_2500_nm": 38}, "ground_state": {"method": "r²SCAN", "program": "dft", "energy_above_hull_meV_per_atom": 30, "magnetic_order": "none"}, "notes_on_the_results": {"notes": ["The DFT code found the electrons' ground state again for the spectrum, with its own PAW datasets, at the structure that an earlier build had relaxed. The spectrum's ε₁ includes, at each photon energy, the part from the empty bands above those that are summed, and from the atoms' cores where their datasets allow that.", "The free electrons' plasma energy is 3.79 eV (3.2 along a, 4.4 along b and 3.7 along c). The plasmon is given for light polarised along b, where the crystal conducts best. That polarisation's ε₁ first rises through zero at 2.67 eV, but with an ε₂ of 9.6 that is too damped to count as a plasmon. The lowest zero that is sharp, or has little loss, is the plasmon at 15.19 eV.", "For light polarised along b, the ε₂ of the transitions between bands is already over 1 at 0.3 eV, the lowest energy that is looked at, so no onset is given. A clear window, in which it stays under 1 just above the plasmon, is looked for only where the plasmon lies under 5 eV.", "At 633 nm, depending on the polarisation, it reflects 52% along a, 55% along b and 58% along c, a contrast of 7 points by the unrounded values.", "The absorption of a small sphere of it in water has no strong, clear peak between 0.5 and 5 eV, but rises to 62 μm² per μm³ by 5 eV. The sphere's plasmon needs ε₁ near −3.5 and a small ε₂.", "From 2.86 eV to 4.21 eV, ε₁ is negative for one polarisation and positive for another, and that is the widest of several such stretches. But to count as hyperbolic it has to be larger in size than ε₂ in both, and no such range is 0.05 eV wide. Within that stretch it comes nearest at 3.28 eV, where ε is 0.89 + 10i along a, −0.74 + 9.2i along b and −0.06 + 9.2i along c."]}, "run_times": {"this_property": ["r²SCAN single point with independent-particle optics (12 atoms, 270 k-points, 111 empty bands, k·p interpolation between 135 of the k-points): 3.9 min on 16 vCPUs (Intel Xeon)."]}}